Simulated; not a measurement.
{"material": "amorphous Zr₀.₇La₀.₃O₁.₈₅ on monolayer MoS₂", "family": "amorphous insulators on monolayer channels", "design": {"channel": "MoS2", "host": "Zr", "guest": "La", "share": 0.3, "nitrogen": 0}, "what": "one periodic stack of amorphous Zr₀.₇La₀.₃O₁.₈₅ and monolayer MoS₂, with two interfaces", "formula": "La12Mo12Zr28H8O78S24", "method": "A stack is periodic, with one perfect trigonal prismatic sheet of 12 formula units between the two faces of a film of the insulator. The film was melted and quenched alone by the learned potential PET-MAD, with every mass set to 25 u, and four hydrogens on each face, which extra anions balance (two H₂O in an oxide). Restraints kept it within 21 Å, the anions apart, and each hydrogen on an anion near its face. That potential, with D3's dispersion, laid the sheet on the film and set the stack's height. Then r²SCAN+rVV10 relaxed its atoms for up to about eight steps at Γ, and r²SCAN at one other k-point lined up the sheet and the film's middle by the potentials at their atoms. The insulator's edges are medians over 6 cells of the glass alone, which PET-MAD quenched and r²SCAN relaxed. They are from PBE0 with 1/ε∞ of exact exchange, in one snapshot of PET-MAD's zero-point and 300 K vibrations. The sheet is cut from the 2H crystal, as r²SCAN+rVV10 relaxes that. Its edges are the free sheet's in HSE06, each moved as spin–orbit coupling moves r²SCAN's. The code is our DFT code, but for the crystal, the spin–orbit shifts and the glass's ε∞, which are VASP's.", "check_against_measurements": {"summary": "This method failed its check, against 20 barriers for holes by photoemission on MoS₂ and WS₂ of one or more layers. A change of insulator was 1.31 eV off (root mean square), where 0.5 was allowed and predicting no change gives 1.28. The values were 1.0 eV off, and the worst, one each of TiO₂ and ZnO, 2.5 eV. Three changes of channel on silica were 0.95 eV off, against 0.57. Six conduction edges by internal photoemission were from 0.4 eV too low to 1.4 eV too high. These figures are from before hydrogen was tethered to the anions in the melt. The channel's gap, which the barrier for electrons subtracts, is unchecked, as are the density, the permittivity and the bonds.", "properties": {}}, "caveats": ["The barriers rest on the dipoles of the film's faces, which the potential and the assumed amount of hydrogen set, and the standard errors leave that out. The potential feels no long-range field, and nothing keeps a film unpolarised. So a stack's barriers are for the film's middle, between faces whose own can differ by 2 eV. An insulator that is grown on a sheet may meet it quite differently, and its screening of the sheet's gap isn't included.", "A stack has a gap if r²SCAN gives it over 0.3 eV at its one k-point. The others are averaged in, and the mean is unsound if they are the majority.", "By our own rule, a cell is partly crystallised if its cations' strongest Bragg peak is over half a perfect crystal's. Glassy ones have 0.15 to 0.4 of it, and some lie between.", "The hybrid's gaps of these glasses can miss those of real films by about 2 eV either way. Silica's is 9.9 eV against a measured 8.9 (Afanas'ev and Stesmans, 2000).", "The quick quench leaves defects in some films, such as molecules of water, or silicon with under four anions."], "against_photoemission": "This very pair wasn't compared. In the check's ZrO₂ on monolayer MoS₂, the barrier for holes is 1.51 eV below one group's measured value. In the check's ZrO₂ on multilayer MoS₂, the barrier for holes is 0.23 eV above one group's measured value. Those two groups' measurements conflict by about 1.7 eV, once the calculated change with thickness is allowed for. This design may miss by another amount.", "this_stack": {"electron_barrier_ev": 2.201, "hole_barrier_ev": 1.435, "r2scan_gap_at_one_k_point_ev": 2.039}, "mean_of_all_stacks": {"electron_barrier_ev": 2.478, "hole_barrier_ev": 1.16, "percent_with_a_gap": 100.0}, "partly_crystallised": false, "strongest_bragg_peak_of_the_cations": 0.359, "closest_pair_across_without_hydrogen": {"atoms": "S–O", "angstrom": 2.86}, "hydrogens_on_no_anion": 0, "oxygens_with_two_or_more_hydrogens": 1, "quench_ps": 15.0, "structure_from_learned_potential": {"lattice_angstrom": [[11.0, 0.0, 0.0], [-5.5, 9.526, 0.0], [0.0, 0.0, 24.884]], "sites_fractional": [["Mo", 0.1499, 0.6651, 0.0664], ["S", 0.8147, 0.3307, 0.0038], ["S", 0.8167, 0.3315, 0.1289], ["Mo", 0.3163, 0.9986, 0.0671], ["S", 0.9834, 0.6676, 0.0057], ["S", 0.9831, 0.6652, 0.1291], ["Mo", 0.15, 0.1641, 0.0667], ["S", 0.8168, 0.832, 0.0046], ["S", 0.8165, 0.8324, 0.1297], ["Mo", 0.3144, 0.4957, 0.0667], ["S", 0.9831, 0.1632, 0.0039], ["S", 0.9836, 0.1658, 0.1289], ["Mo", 0.4836, 0.8324, 0.0677], ["S", 0.1495, 0.498, 0.0034], ["S", 0.1467, 0.4971, 0.1277], ["Mo", 0.4831, 0.3308, 0.0667], ["S", 0.1504, 0.9981, 0.0044], ["S", 0.1504, 0.9993, 0.1297], ["Mo", 0.6512, 0.6647, 0.0672], ["S", 0.3165, 0.3305, 0.0041], ["S", 0.3163, 0.331, 0.1291], ["Mo", 0.8166, 0.9984, 0.067], ["S", 0.4828, 0.6639, 0.0062], ["S", 0.4824, 0.6637, 0.1293], ["Mo", 0.6492, 0.1647, 0.0669], ["S", 0.3177, 0.8325, 0.0048], ["S", 0.3154, 0.8308, 0.1297], ["Mo", 0.8155, 0.4976, 0.0667], ["S", 0.4827, 0.1641, 0.0041], ["S", 0.4832, 0.1653, 0.1295], ["Mo", 0.9838, 0.8338, 0.0673], ["S", 0.6495, 0.4981, 0.0043], ["S", 0.6495, 0.4976, 0.1294], ["Mo", 0.9817, 0.3302, 0.0656], ["S", 0.6501, 0.9987, 0.0049], ["S", 0.6502, 0.9991, 0.1298], ["La", 0.6346, 0.159, 0.7022], ["O", 0.3354, 0.8387, 0.3271], ["O", 0.1025, 0.0721, 0.6508], ["Zr", 0.3286, 0.7976, 0.6739], ["Zr", 0.1379, 0.8264, 0.7712], ["O", 0.9645, 0.3227, 0.3057], ["Zr", 0.8112, 0.7788, 0.7931], ["La", 0.4956, 0.4307, 0.7797], ["O", 0.2545, 0.4983, 0.2303], ["O", 0.4777, 0.585, 0.4186], ["Zr", 0.381, 0.4629, 0.6372], ["O", 0.7817, 0.1426, 0.6395], ["Zr", 0.1481, 0.1209, 0.8149], ["O", 0.063, 0.526, 0.3814], ["O", 0.562, 0.6989, 0.5128], ["O", 0.9239, 0.1754, 0.7348], ["Zr", 0.7263, 0.0948, 0.4394], ["O", 0.5723, 0.6423, 0.6178], ["O", 0.0813, 0.0538, 0.365], ["O", 0.082, 0.6788, 0.48], ["O", 0.6029, 0.2264, 0.2726], ["O", 0.2895, 0.059, 0.2865], ["O", 0.6193, 0.6783, 0.7418], ["O", 0.9434, 0.739, 0.3518], ["O", 0.7958, 0.7213, 0.4669], ["O", 0.6183, 0.3262, 0.8458], ["O", 0.9583, 0.8555, 0.5694], ["O", 0.9957, 0.1413, 0.85], ["O", 0.3741, 0.6209, 0.6811], ["O", 0.1867, 0.8753, 0.3962], ["O", 0.6631, 0.2122, 0.4911], ["O", 0.9899, 0.6112, 0.7759], ["O", 0.6379, 0.2506, 0.5993], ["O", 0.156, 0.3585, 0.6596], ["O", 0.4129, 0.337, 0.6852], ["La", 0.972, 0.0506, 0.5087], ["Zr", 0.4271, 0.7334, 0.5581], ["O", 0.6251, 0.0834, 0.8079], ["O", 0.3525, 0.0921, 0.4915], ["Zr", 0.9683, 0.1511, 0.6577], ["O", 0.7504, 0.0391, 0.5198], ["O", 0.1775, 0.0234, 0.7464], ["O", 0.2918, 0.5105, 0.5695], ["O", 0.5436, 0.8964, 0.719], ["Zr", 0.8906, 0.5637, 0.7003], ["O", 0.9862, 0.8919, 0.2703], ["O", 0.9111, 0.3425, 0.8109], ["Zr", 0.8394, 0.1315, 0.8087], ["La", 0.3581, 0.4296, 0.4873], ["O", 0.3258, 0.0944, 0.5981], ["O", 0.5079, 0.8594, 0.6192], ["Zr", 0.7835, 0.2105, 0.5627], ["O", 0.8315, 0.9705, 0.4221], ["O", 0.225, 0.6923, 0.6009], ["O", 0.8393, 0.4972, 0.429], ["O", 0.4385, 0.1653, 0.3873], ["Zr", 0.436, 0.2496, 0.3105], ["Zr", 0.3041, 0.1224, 0.6819], ["O", 0.3336, 0.5836, 0.3348], ["Zr", 0.971, 0.7367, 0.4317], ["O", 0.5657, 0.3946, 0.4869], ["Zr", 0.6511, 0.77, 0.4352], ["Zr", 0.1534, 0.8637, 0.3134], ["La", 0.7131, 0.6095, 0.5534], ["O", 0.7412, 0.9121, 0.8096], ["O", 0.4558, 0.1921, 0.7553], ["O", 0.7298, 0.4097, 0.7353], ["Zr", 0.293, 0.6718, 0.2694], ["O", 0.1774, 0.2105, 0.4612], ["Zr", 0.4843, 0.2274, 0.5484], ["O", 0.7248, 0.5933, 0.8241], ["O", 0.0074, 0.4811, 0.6721], ["Zr", 0.2378, 0.0848, 0.421], ["Zr", 0.4972, 0.5401, 0.3387], ["La", 0.891, 0.4879, 0.3231], ["O", 0.7071, 0.2121, 0.3822], ["La", 0.2028, 0.8828, 0.5408], ["Zr", 0.6147, 0.7865, 0.6776], ["O", 0.479, 0.8178, 0.2467], ["O", 0.5712, 0.7968, 0.8955], ["O", 0.5654, 0.9002, 0.4122], ["O", 0.9043, 0.7594, 0.726], ["O", 0.926, 0.5416, 0.8929], ["O", 0.8413, 0.6307, 0.6324], ["O", 0.4492, 0.3854, 0.5739], ["O", 0.9358, 0.2549, 0.4482], ["Zr", 0.6277, 0.3258, 0.4222], ["Zr", 0.4647, 0.1313, 0.828], ["O", 0.335, 0.3293, 0.3653], ["Zr", 0.9707, 0.8531, 0.6492], ["O", 0.1039, 0.6792, 0.2745], ["O", 0.1987, 0.5011, 0.46], ["O", 0.2569, 0.7218, 0.7485], ["La", 0.4755, 0.8178, 0.805], ["La", 0.1215, 0.3265, 0.3716], ["O", 0.826, 0.9213, 0.6617], ["O", 0.1318, 0.812, 0.6784], ["O", 0.0161, 0.8833, 0.822], ["La", 0.3053, 0.7329, 0.4131], ["O", 0.9402, 0.4253, 0.5477], ["O", 0.316, 0.9164, 0.8202], ["Zr", 0.821, 0.4627, 0.828], ["O", 0.8084, 0.0317, 0.3073], ["O", 0.3575, 0.5613, 0.8168], ["O", 0.0753, 0.9294, 0.4718], ["O", 0.4025, 0.0083, 0.6812], ["O", 0.2289, 0.3002, 0.7729], ["La", 0.138, 0.4502, 0.7543], ["O", 0.6202, 0.4318, 0.3561], ["O", 0.4619, 0.4217, 0.2725], ["O", 0.9938, 0.2343, 0.5784], ["Zr", 0.8818, 0.9218, 0.3375], ["Zr", 0.997, 0.4626, 0.4623], ["O", 0.3721, 0.8254, 0.5055], ["La", 0.5772, 0.9952, 0.3053], ["Zr", 0.0987, 0.4695, 0.6026], ["O", 0.32, 0.1813, 0.8559], ["O", 0.6808, 0.7397, 0.3529], ["H", 0.9057, 0.2251, 0.2944], ["H", 0.0168, 0.9562, 0.2404], ["H", 0.5971, 0.2316, 0.2339], ["H", 0.3052, 0.448, 0.2289], ["H", 0.3251, 0.517, 0.8514], ["H", 0.9477, 0.606, 0.9222], ["H", 0.6716, 0.8525, 0.8997], ["H", 0.5348, 0.7507, 0.9301]]}, "structure_after_r2scan": {"lattice_angstrom": [[11.0, 0.0, 0.0], [-5.5, 9.526, 0.0], [0.0, 0.0, 24.884]], "sites_fractional": [["Mo", 0.1177, 0.6797, 0.0745], ["S", 0.784, 0.3463, 0.0118], ["S", 0.7852, 0.3478, 0.1377], ["Mo", 0.2847, 0.0133, 0.075], ["S", 0.9514, 0.6814, 0.0123], ["S", 0.951, 0.6799, 0.1375], ["Mo", 0.1181, 0.18, 0.0741], ["S", 0.7856, 0.8479, 0.012], ["S", 0.7842, 0.8464, 0.1378], ["Mo", 0.2834, 0.5123, 0.0738], ["S", 0.9505, 0.1797, 0.0118], ["S", 0.9523, 0.1808, 0.1375], ["Mo", 0.4518, 0.8471, 0.0752], ["S", 0.1166, 0.513, 0.0113], ["S", 0.118, 0.5133, 0.1368], ["Mo", 0.4513, 0.3469, 0.0738], ["S", 0.1185, 0.013, 0.0118], ["S", 0.1182, 0.0144, 0.1374], ["Mo", 0.6187, 0.68, 0.0743], ["S", 0.2841, 0.3459, 0.0109], ["S", 0.2848, 0.3467, 0.1362], ["Mo", 0.7848, 0.0137, 0.0751], ["S", 0.4514, 0.6805, 0.0123], ["S", 0.4507, 0.6777, 0.1365], ["Mo", 0.6181, 0.1806, 0.075], ["S", 0.2854, 0.8471, 0.0123], ["S", 0.2844, 0.8456, 0.1379], ["Mo", 0.7844, 0.5134, 0.0744], ["S", 0.4513, 0.1791, 0.0118], ["S", 0.4511, 0.1813, 0.1375], ["Mo", 0.9515, 0.8474, 0.0749], ["S", 0.6186, 0.5137, 0.0112], ["S", 0.6175, 0.5129, 0.1371], ["Mo", 0.951, 0.3469, 0.0744], ["S", 0.6184, 0.0145, 0.0126], ["S", 0.6182, 0.014, 0.1382], ["La", 0.6462, 0.1533, 0.6995], ["O", 0.3414, 0.8306, 0.3241], ["O", 0.1121, 0.0677, 0.651], ["Zr", 0.3374, 0.7924, 0.6717], ["Zr", 0.1492, 0.8212, 0.7695], ["O", 0.973, 0.3167, 0.3011], ["Zr", 0.8213, 0.776, 0.7921], ["La", 0.5064, 0.4242, 0.7778], ["O", 0.2679, 0.4911, 0.229], ["O", 0.4844, 0.5836, 0.4166], ["Zr", 0.389, 0.4575, 0.6346], ["O", 0.7876, 0.1301, 0.636], ["Zr", 0.1594, 0.1167, 0.8123], ["O", 0.0717, 0.5223, 0.3786], ["O", 0.572, 0.6945, 0.5104], ["O", 0.9258, 0.169, 0.7327], ["Zr", 0.7369, 0.0905, 0.4359], ["O", 0.5801, 0.6375, 0.6156], ["O", 0.089, 0.0512, 0.3619], ["O", 0.0887, 0.6721, 0.4774], ["O", 0.6169, 0.2268, 0.2716], ["O", 0.2986, 0.0531, 0.2839], ["O", 0.6282, 0.6808, 0.742], ["O", 0.9509, 0.7331, 0.348], ["O", 0.8074, 0.7192, 0.4646], ["O", 0.6309, 0.3197, 0.8437], ["O", 0.9733, 0.8536, 0.5675], ["O", 0.0092, 0.1395, 0.8471], ["O", 0.3828, 0.6143, 0.6797], ["O", 0.1941, 0.8689, 0.3926], ["O", 0.6745, 0.2077, 0.4871], ["O", 0.9995, 0.6066, 0.7746], ["O", 0.6462, 0.2423, 0.5961], ["O", 0.1643, 0.3532, 0.657], ["O", 0.4253, 0.335, 0.6827], ["La", 0.9813, 0.0436, 0.5061], ["Zr", 0.435, 0.7265, 0.5558], ["O", 0.6356, 0.079, 0.8038], ["O", 0.3628, 0.0902, 0.4882], ["Zr", 0.976, 0.1451, 0.6559], ["O", 0.7584, 0.0319, 0.5162], ["O", 0.1896, 0.0174, 0.7446], ["O", 0.2986, 0.5034, 0.5666], ["O", 0.5527, 0.8926, 0.7164], ["Zr", 0.9007, 0.5602, 0.6986], ["O", 0.9987, 0.8911, 0.2672], ["O", 0.9233, 0.3399, 0.8114], ["Zr", 0.8495, 0.1293, 0.8079], ["La", 0.3661, 0.4223, 0.4843], ["O", 0.3341, 0.0908, 0.5956], ["O", 0.5164, 0.8522, 0.617], ["Zr", 0.7918, 0.2026, 0.5598], ["O", 0.8413, 0.966, 0.4186], ["O", 0.2341, 0.6872, 0.5988], ["O", 0.8476, 0.4908, 0.4254], ["O", 0.4478, 0.1592, 0.3837], ["Zr", 0.4446, 0.2445, 0.3074], ["Zr", 0.3154, 0.1202, 0.6798], ["O", 0.3436, 0.5784, 0.332], ["Zr", 0.9803, 0.731, 0.4284], ["O", 0.5775, 0.3909, 0.4844], ["Zr", 0.6608, 0.7665, 0.4334], ["Zr", 0.1598, 0.8552, 0.3097], ["La", 0.7214, 0.6045, 0.5511], ["O", 0.7516, 0.9075, 0.8129], ["O", 0.4682, 0.1881, 0.7519], ["O", 0.7404, 0.4066, 0.7346], ["Zr", 0.2993, 0.6652, 0.2673], ["O", 0.1849, 0.2043, 0.4582], ["Zr", 0.4928, 0.223, 0.5459], ["O", 0.7368, 0.5907, 0.8233], ["O", 0.0125, 0.4734, 0.6691], ["Zr", 0.2459, 0.0795, 0.4173], ["Zr", 0.5063, 0.5343, 0.338], ["La", 0.8931, 0.476, 0.3212], ["O", 0.7181, 0.2085, 0.3784], ["La", 0.2131, 0.8787, 0.5372], ["Zr", 0.624, 0.7824, 0.6752], ["O", 0.4834, 0.8127, 0.2434], ["O", 0.5697, 0.8227, 0.8996], ["O", 0.576, 0.8967, 0.4083], ["O", 0.9132, 0.7555, 0.7246], ["O", 0.9314, 0.5388, 0.8947], ["O", 0.8491, 0.6266, 0.6311], ["O", 0.46, 0.3825, 0.5712], ["O", 0.946, 0.2499, 0.4439], ["Zr", 0.6355, 0.3185, 0.4193], ["Zr", 0.4763, 0.1257, 0.8245], ["O", 0.3472, 0.3247, 0.3655], ["Zr", 0.9814, 0.8486, 0.6476], ["O", 0.1105, 0.6721, 0.2702], ["O", 0.2055, 0.493, 0.4565], ["O", 0.2667, 0.7154, 0.7465], ["La", 0.4871, 0.8101, 0.8021], ["La", 0.1285, 0.3192, 0.3691], ["O", 0.836, 0.9151, 0.6602], ["O", 0.1383, 0.8018, 0.6777], ["O", 0.027, 0.8803, 0.8202], ["La", 0.3147, 0.7243, 0.4104], ["O", 0.9489, 0.4182, 0.5444], ["O", 0.3278, 0.9119, 0.8184], ["Zr", 0.8326, 0.4594, 0.8271], ["O", 0.8125, 0.0213, 0.3032], ["O", 0.3676, 0.5538, 0.8156], ["O", 0.0855, 0.9241, 0.4681], ["O", 0.4101, 0.0025, 0.6779], ["O", 0.237, 0.2917, 0.7677], ["La", 0.1492, 0.4455, 0.7513], ["O", 0.6307, 0.4265, 0.3523], ["O", 0.4615, 0.4137, 0.2705], ["O", 0.0013, 0.2277, 0.5763], ["Zr", 0.889, 0.9153, 0.3346], ["Zr", 0.005, 0.4569, 0.4596], ["O", 0.3815, 0.8187, 0.5029], ["La", 0.5829, 0.9898, 0.3035], ["Zr", 0.1058, 0.4632, 0.5999], ["O", 0.3363, 0.1849, 0.8509], ["O", 0.6908, 0.7327, 0.3512], ["H", 0.9147, 0.219, 0.2899], ["H", 0.0385, 0.9644, 0.2405], ["H", 0.6171, 0.2349, 0.2329], ["H", 0.3243, 0.4476, 0.2372], ["H", 0.3317, 0.5108, 0.8501], ["H", 0.9454, 0.611, 0.9197], ["H", 0.67, 0.859, 0.8998], ["H", 0.5317, 0.7752, 0.9337]]}, "definitions": "The barrier for holes is the channel's valence edge less the insulator's, and that for electrons is the insulator's conduction edge less the channel's. By our own rule, the glass's valence edge passes over one filled level for every 20 anions, which in oxides usually puts it 0.2 to 0.7 eV under the highest, and with nitrogen can put it further. Its conduction edge passes over up to as many empty levels that are spread over fewer than ten atoms.", "run_times": ["r²SCAN and HSE06 on the channel in our DFT code, 2 runs (3 to 12 atoms): 8 to 30 s each on 16 vCPUs (AMD EPYC, Intel Xeon).", "melt, quench and vibrations of the glass with PET-MAD, 6 runs (97 atoms): 1,274 to 2,112 s each on 4 vCPUs (AMD EPYC, Intel Xeon).", "r²SCAN relaxation of the glass in our DFT code, 6 runs (97 atoms): 145 to 419 s each on 16 vCPUs (AMD EPYC).", "levels of the glass in our DFT code, once with HSE06 and twice with dielectric-dependent PBE0, 6 runs (97 atoms): 240 to 477 s each on 16 vCPUs (AMD EPYC, Intel Xeon).", "melt and quench of the film with PET-MAD, 16 runs (126 atoms): 1,556 to 3,026 s each on 4 vCPUs (AMD EPYC).", "relaxation of the sheet on the film with PET-MAD and D3, 16 runs (162 atoms): 496 to 998 s each on 4 vCPUs (AMD EPYC).", "r²SCAN+rVV10 relaxation of the stack in our DFT code, 16 runs (162 atoms): 68 to 155 s each on 16 vCPUs (AMD EPYC, Intel Xeon)."]}